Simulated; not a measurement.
{"formula": "C5H3Cl2NS5", "space_group": "P-1", "property": "electric field gradients and quadrupole couplings", "method": {"name": "r²SCAN+rVV10", "program": "dft", "known_error": "In our tests on 74 crystals, 83 quadrupole couplings of various elements lay typically 10% from the measured ones, and within 25% four times in five, though small ones can be far off."}, "notes": ["The gradients are for atoms at rest. Vzz is the tensor's principal value of largest size. A coupling is the size of eQVzz/h, for the isotope's tabulated quadrupole moment Q (Stone, IAEA, INDC(NDS)-0833, 2021). A site's number counts its element's sites in the structure's order.", "Our tests had no ²H, and no ¹⁴N in a molecule. Where water or a CH₃, NH₃ or NH₄ group turns, a measured coupling is an average, and can be far smaller.", "The remaining notes are on the crystal's structure and ground state.", "In a crystal of molecules, the gap in r²SCAN+rVV10 was typically 35 to 45% narrower than by G₀W₀ in our tests."], "structure": {"cell": {"a": 8.634, "b": 8.944, "c": 13.798, "alpha": 79.08, "beta": 87.7, "gamma": 84.01}, "sites": [["C", "2i", 0.0041, 0.321, 0.4689], ["C", "2i", 0.0927, 0.6313, 0.6106], ["C", "2i", 0.0955, 0.7235, 0.4471], ["C", "2i", 0.1027, 0.1366, 0.073], ["C", "2i", 0.2463, 0.6989, 0.4812], ["C", "2i", 0.3269, 0.1814, 0.9508], ["C", "2i", 0.3771, 0.5979, 0.6453], ["C", "2i", 0.3772, 0.1748, 0.1077], ["C", "2i", 0.4839, 0.8044, 0.9441], ["C", "2i", 0.4837, 0.1989, 0.9543], ["H", "2i", 0.0335, 0.1556, 0.007], ["H", "2i", 0.0564, 0.2158, 0.1205], ["H", "2i", 0.0991, 0.0192, 0.1128], ["H", "2i", 0.3728, 0.4802, 0.6842], ["H", "2i", 0.3741, 0.6742, 0.6985], ["H", "2i", 0.4837, 0.6066, 0.601], ["N", "2i", 0.245, 0.6408, 0.5805], ["N", "2i", 0.2623, 0.1644, 0.0441], ["S", "2i", 0.042, 0.7952, 0.3259], ["S", "2i", 0.0602, 0.9865, 0.6684], ["S", "2i", 0.1639, 0.5563, 0.0813], ["S", "2i", 0.205, 0.3224, 0.4652], ["S", "2i", 0.2716, 0.5604, 0.9456], ["S", "2i", 0.2868, 0.0939, 0.4787], ["S", "2i", 0.2904, 0.0118, 0.6289], ["S", "2i", 0.3064, 0.7881, 0.894], ["S", "2i", 0.3395, 0.5651, 0.1772], ["S", "2i", 0.3875, 0.7908, 0.1461], ["Cl", "2i", 0.0472, 0.5734, 0.7312], ["Cl", "2i", 0.2191, 0.1865, 0.8501], ["Cl", "2i", 0.3376, 0.1626, 0.2301], ["Cl", "2i", 0.4138, 0.7321, 0.4164]], "relaxed_in": "r²SCAN+rVV10", "starting_structure": "a measured one from the Crystallography Open Database"}, "values": {"sites": {"C1": {"Vzz_1e21_V_per_m2": 1.22, "asymmetry": 0.22}, "C2": {"Vzz_1e21_V_per_m2": 2.83, "asymmetry": 0.17}, "C3": {"Vzz_1e21_V_per_m2": 1.21, "asymmetry": 0.16}, "C4": {"Vzz_1e21_V_per_m2": 3.99, "asymmetry": 0.09}, "C5": {"Vzz_1e21_V_per_m2": 2.87, "asymmetry": 0.17}, "C6": {"Vzz_1e21_V_per_m2": 2.82, "asymmetry": 0.17}, "C7": {"Vzz_1e21_V_per_m2": 3.96, "asymmetry": 0.07}, "C8": {"Vzz_1e21_V_per_m2": 2.85, "asymmetry": 0.17}, "C9": {"Vzz_1e21_V_per_m2": 1.18, "asymmetry": 0.25}, "C10": {"Vzz_1e21_V_per_m2": 1.17, "asymmetry": 0.15}, "H1": {"Vzz_1e21_V_per_m2": 2.76, "asymmetry": 0.08, "isotope": "2H", "quadrupole_coupling_size_MHz": 0.19, "highest_NQR_line_MHz": 0.147}, "H2": {"Vzz_1e21_V_per_m2": 2.73, "asymmetry": 0.08, "isotope": "2H", "quadrupole_coupling_size_MHz": 0.189, "highest_NQR_line_MHz": 0.145}, "H3": {"Vzz_1e21_V_per_m2": 2.71, "asymmetry": 0.07, "isotope": "2H", "quadrupole_coupling_size_MHz": 0.187, "highest_NQR_line_MHz": 0.144}, "H4": {"Vzz_1e21_V_per_m2": 2.73, "asymmetry": 0.08, "isotope": "2H", "quadrupole_coupling_size_MHz": 0.188, "highest_NQR_line_MHz": 0.145}, "H5": {"Vzz_1e21_V_per_m2": 2.69, "asymmetry": 0.08, "isotope": "2H", "quadrupole_coupling_size_MHz": 0.186, "highest_NQR_line_MHz": 0.143}, "H6": {"Vzz_1e21_V_per_m2": 2.79, "asymmetry": 0.08, "isotope": "2H", "quadrupole_coupling_size_MHz": 0.193, "highest_NQR_line_MHz": 0.149}, "N1": {"Vzz_1e21_V_per_m2": -6.62, "asymmetry": 0.07, "isotope": "14N", "quadrupole_coupling_size_MHz": 3.27, "highest_NQR_line_MHz": 2.51}, "N2": {"Vzz_1e21_V_per_m2": -6.53, "asymmetry": 0.07, "isotope": "14N", "quadrupole_coupling_size_MHz": 3.22, "highest_NQR_line_MHz": 2.48}, "S1": {"Vzz_1e21_V_per_m2": -26.6, "asymmetry": 0.65, "isotope": "33S", "quadrupole_coupling_size_MHz": 44.6, "highest_NQR_line_MHz": 23.9}, "S2": {"Vzz_1e21_V_per_m2": -28.4, "asymmetry": 0.47, "isotope": "33S", "quadrupole_coupling_size_MHz": 47.6, "highest_NQR_line_MHz": 24.6}, "S3": {"Vzz_1e21_V_per_m2": -26.8, "asymmetry": 0.52, "isotope": "33S", "quadrupole_coupling_size_MHz": 45.0, "highest_NQR_line_MHz": 23.5}, "S4": {"Vzz_1e21_V_per_m2": -26.7, "asymmetry": 0.64, "isotope": "33S", "quadrupole_coupling_size_MHz": 44.8, "highest_NQR_line_MHz": 23.9}, "S5": {"Vzz_1e21_V_per_m2": -28.0, "asymmetry": 0.48, "isotope": "33S", "quadrupole_coupling_size_MHz": 47.0, "highest_NQR_line_MHz": 24.4}, "S6": {"Vzz_1e21_V_per_m2": -28.6, "asymmetry": 0.46, "isotope": "33S", "quadrupole_coupling_size_MHz": 48.0, "highest_NQR_line_MHz": 24.9}, "S7": {"Vzz_1e21_V_per_m2": -26.9, "asymmetry": 0.51, "isotope": "33S", "quadrupole_coupling_size_MHz": 45.2, "highest_NQR_line_MHz": 23.6}, "S8": {"Vzz_1e21_V_per_m2": -26.5, "asymmetry": 0.65, "isotope": "33S", "quadrupole_coupling_size_MHz": 44.4, "highest_NQR_line_MHz": 23.7}, "S9": {"Vzz_1e21_V_per_m2": -28.5, "asymmetry": 0.47, "isotope": "33S", "quadrupole_coupling_size_MHz": 47.8, "highest_NQR_line_MHz": 24.7}, "S10": {"Vzz_1e21_V_per_m2": -26.7, "asymmetry": 0.65, "isotope": "33S", "quadrupole_coupling_size_MHz": 44.9, "highest_NQR_line_MHz": 24.0}, "Cl1": {"Vzz_1e21_V_per_m2": 37.1, "asymmetry": 0.1, "Vzz_axis": "towards a neighbouring C", "isotope": "35Cl", "quadrupole_coupling_size_MHz": 73.3, "highest_NQR_line_MHz": 36.7}, "Cl2": {"Vzz_1e21_V_per_m2": 37.3, "asymmetry": 0.07, "Vzz_axis": "towards a neighbouring C", "isotope": "35Cl", "quadrupole_coupling_size_MHz": 73.7, "highest_NQR_line_MHz": 36.9}, "Cl3": {"Vzz_1e21_V_per_m2": 37.3, "asymmetry": 0.09, "Vzz_axis": "towards a neighbouring C", "isotope": "35Cl", "quadrupole_coupling_size_MHz": 73.8, "highest_NQR_line_MHz": 36.9}, "Cl4": {"Vzz_1e21_V_per_m2": 37.2, "asymmetry": 0.09, "Vzz_axis": "towards a neighbouring C", "isotope": "35Cl", "quadrupole_coupling_size_MHz": 73.4, "highest_NQR_line_MHz": 36.8}}}, "ground_state": {"method": "r²SCAN+rVV10", "program": "dft", "energy_above_hull_meV_per_atom": 241, "magnetic_order": "none"}, "notes_on_the_results": {"notes": ["By Löwdin's projections, Cl2's p orbital along the axis of Vzz holds 1.24 electrons, and the two across it 1.92 each on average; Cl3's p orbital along the axis of Vzz holds 1.24 electrons, and the two across it 1.92 each on average; Cl4's p orbital along the axis of Vzz holds 1.24 electrons, and the two across it 1.92 each on average. These counts move charge from anions to cations, so they compare only between sites with like neighbours, and to about 0.03 electron. In our tests such counts followed large changes of a gradient, but not always those of about 10%."]}, "run_times": {"this_property": ["r²SCAN+rVV10 single point with electric field gradients (64 atoms, 48 k-points): 62 s on 16 vCPUs (Intel Xeon).", "r²SCAN+rVV10 single point (64 atoms, 48 k-points): 48 s on 16 vCPUs (AMD EPYC).", "Together these used 29 vCPU-minutes."]}}